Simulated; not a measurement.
{"formula": "La4Au3Ga", "space_group": "Pmm2", "property": "Mössbauer parameters", "of": {"nucleus": "197Au"}, "method": {"name": "r²SCAN", "program": "dft", "known_error": "Those of linear gold(I) were 11 to 38% too small, and those of square-planar gold(III) up to 1.9 mm/s off, most of all where the measured one is near zero."}, "notes": ["Spin–orbit coupling is left out, which can move the gradients at and beside Au. In our tests it moved some heavy elements' by next to nothing, and Bi's in Bi₂Se₃ by over half.", "The line was fitted to shifts from −1.47 to +2.45 mm/s, so one outside that range may be further off."], "values": {"sites": {"Au1": {"isomer_shift_mm_per_s": null, "quadrupole_splitting_mm_per_s": 1.96, "Vzz_1e21_V_per_m2": 18.3, "asymmetry": 0.22, "Vzz_axis": "along a"}, "Au2": {"isomer_shift_mm_per_s": null, "quadrupole_splitting_mm_per_s": 2.07, "Vzz_1e21_V_per_m2": 19.5, "asymmetry": 0.15, "Vzz_axis": "along a"}, "Au3": {"isomer_shift_mm_per_s": null, "quadrupole_splitting_mm_per_s": 2.54, "Vzz_1e21_V_per_m2": 23.7, "asymmetry": 0.25, "Vzz_axis": "along a"}}}, "structure": {"cell": {"a": 4.097, "b": 4.716, "c": 11.55}, "sites": [["La", "1a", 0, 0, 0], ["La", "1b", 0, 0.5, 0.2723], ["La", "1c", 0.5, 0, 0.5024], ["La", "1d", 0.5, 0.5, 0.7741], ["Au", "1a", 0, 0, 0.7223], ["Au", "1b", 0, 0.5, 0.5507], ["Au", "1c", 0.5, 0, 0.2194], ["Ga", "1d", 0.5, 0.5, 0.0565]], "relaxed_in": "r²SCAN", "starting_structure": "a calculated one from the Alexandria database"}, "ground_state": {"method": "r²SCAN", "program": "dft", "energy_above_hull_meV_per_atom": 35, "magnetic_order": "none"}, "notes_on_the_results": {"notes": ["The parameters are for atoms at rest. Velocities are for the γ ray of 77.3 keV. The splitting has the sign of eQVzz, for the ground level's tabulated quadrupole moment Q of +547 mb (Stone, IAEA, INDC(NDS)-0833, 2021). A site's number counts its element's sites in the structure's order.", "At Au1 the isomer shift comes out as +7.04 mm/s.", "At Au2 the isomer shift comes out as +7.06 mm/s.", "At Au3 the isomer shift comes out as +6.78 mm/s.", "By Löwdin's projections in the DFT code, Au1's d orbitals hold 9.57 electrons, and dxy + dx²−y² − (dxz + dyz)/2 − dz² is −0.01, with z along the axis of Vzz; Au2's d orbitals hold 9.57 electrons, and dxy + dx²−y² − (dxz + dyz)/2 − dz² is −0.01, with z along the axis of Vzz; Au3's d orbitals hold 9.54 electrons, and dxy + dx²−y² − (dxz + dyz)/2 − dz² is −0.02, with z along the axis of Vzz. These counts move charge from anions to cations, so they compare only between sites with like neighbours, and to about 0.03 electron. A positive imbalance makes Vzz more positive, but uneven p orbitals, which aren't counted, often outweigh it.", "The isomer shift is against a source in Pt, from the density at the nucleus by a straight line that is fitted to the measured shifts of 12 sites. It misses those by nearly a fifth of their range, so the shift isn't given as a value."]}, "run_times": {"this_property": ["r²SCAN single point with electric field gradients (8 atoms, 1,680 k-points): 1.8 min on 16 vCPUs (Intel Xeon).", "r²SCAN single point with electric field gradients on a coarser k-mesh as a check (8 atoms, 864 k-points): 3.0 min on 4 vCPUs (Intel Xeon).", "r²SCAN single point (8 atoms, 432 k-points): 74 s on 4 vCPUs (AMD EPYC).", "Together these used 46 vCPU-minutes."]}}